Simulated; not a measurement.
{"material": "amorphous Si₇₃Al₂₇ oxide", "family": "silicate glasses and oxynitrides", "design": {"base": "Si", "second": "Al", "second_percent": 27, "third": null, "third_percent": 0, "fourth": null, "fourth_percent": 0, "nitrogen": 0}, "nominal_atomic_percent": {"Al": 9.42, "O": 65.1, "Si": 25.48}, "method": "One cell of this glass, which learned potentials quenched from the melt and DFT then relaxed. One cell's values scatter about the glass's. Springs kept the hot anions from pairing. So fast a quench leaves more disorder than a real glass has, and the composition may really crystallise or unmix. VASP then calculated the cells in r²SCAN+rVV10 at one k-point, without spin. A cell counts as relaxed if no force is over 0.15 eV/Å. A learned potential proposes how the ions follow a strain or a field, and directions in which it slides are pinned. That can leave one cell's modulus a fifth too high. The moduli are Voigt's averages, an upper bound. Neighbours are counted within 1.32 times the cation's usual distance to its three nearest anions, and their means are over the cations. The mean bond length averages each kind of bond's median. The formation energy is from the elements' crystals and molecules, whose runs had their own cutoff and k-meshes, with no correction. The electrons' responses are plain r²SCAN's. The spectrum is of independent electrons on a finer mesh, with the empty bands raised by HSE06's shift. Tauc's line is fitted where α is 30,000 to 200,000 per cm, and no gap is given where it ends well below the cells' lowest transitions. The index is at 633 nm, from ε∞ in a finite field, with that spectrum's dispersion.", "check_against_measurements": {"summary": "Against measurements on dense films and bulk glasses of oxides and oxynitrides, this method's mean error, and its root-mean-square error in a change, were: density 1% low and 5% (45 cases); Young's modulus 18% low and 21% (29 cases); index 1% high and 3% (34 cases); dielectric constant κ 3% low and 37% (76 cases); Tauc gap 13% low and 23% (31 cases, and 1 with no value). Over amorphous materials of all sorts, they were 1% high and 2% for 50 bond lengths, and 1% high and 13% for 53 coordination numbers. No formation energy or thermal conductivity was compared.", "properties": {"density": {"bar": "met", "least_change_taken_as_resolved": "12%"}, "Young's modulus": {"bar": "missed, with an error in a change of 21% (23% among films), against a bar of 11% and 64% for predicting no change", "least_change_taken_as_resolved": "26%"}, "refractive index": {"bar": "missed, with an error in a change of 4.1% among films, against a bar of 3.5% and 19% for predicting no change", "least_change_taken_as_resolved": "7%"}, "dielectric constant κ": {"bar": "missed, with an error in a change of 37% (45% among films), against a bar of 15% and 90% for predicting no change", "least_change_taken_as_resolved": "57%"}, "Tauc gap": {"bar": "missed, with an error in a change of 23%, against a bar of 9% and 39% for predicting no change", "least_change_taken_as_resolved": "26%"}, "mean bond length": {"bar": "missed, with an error in a change of 2.7% among films, against a bar of 2% and 22% for predicting no change", "least_change_taken_as_resolved": "4%"}, "mean coordination number": {"bar": "missed, with an error in a change of 13% (15% among films), against a bar of 10% and 69% for predicting no change", "least_change_taken_as_resolved": "17%"}}}, "atoms_in_the_cell": {"Al": 10, "O": 67, "Si": 26}, "density_g_per_cm3": 2.472, "youngs_modulus_gpa": 88.225, "mean_coordination": 4.111, "mean_bond_length_angstrom": 1.676, "formation_energy_ev_per_atom": -2.985, "static_dielectric_constant": 4.773, "refractive_index": 1.52, "tauc_gap_ev": 6.725, "bulk_modulus_gpa": 57.784, "shear_modulus_gpa": 35.417, "electronic_dielectric_constant": 2.286, "hse06_gap_between_levels_at_gamma_ev": 6.398, "failures": [], "structure_from_the_learned_potential": {"cubic_cell_side_angstrom": 11.195, "positions_angstrom": {"Al": [[0.599, 5.694, 8.379], [3.997, 8.384, 10.987], [3.291, 4.871, 7.472], [5.717, 10.495, 10.182], [10.292, 3.264, 8.557], [10.652, 8.977, 8.451], [4.602, 8.149, 5.193], [0.745, 7.3, 10.764], [2.447, 7.855, 8.761], [4.744, 4.193, 9.496]], "O": [[6.166, 9.786, 2.538], [8.951, 0.839, 9.896], [10.678, 8.068, 0.359], [8.76, 7.045, 6.0], [1.48, 4.118, 3.887], [0.872, 3.869, 8.4], [5.252, 5.364, 1.976], [4.972, 7.568, 6.723], [4.383, 10.899, 7.7], [2.37, 1.017, 8.835], [10.318, 9.94, 2.202], [5.407, 0.936, 3.394], [3.15, 6.068, 3.353], [10.539, 9.09, 6.599], [0.899, 9.859, 4.315], [6.817, 7.323, 8.555], [6.032, 3.41, 4.484], [6.703, 9.95, 8.924], [3.349, 3.406, 8.533], [3.981, 7.629, 1.36], [2.897, 11.11, 5.538], [8.524, 0.405, 1.257], [5.204, 7.447, 3.775], [11.023, 10.538, 9.002], [3.921, 10.315, 10.116], [2.914, 8.491, 5.128], [6.362, 3.773, 9.766], [4.266, 7.708, 9.241], [2.274, 8.082, 10.572], [9.056, 8.532, 8.869], [6.403, 0.689, 10.886], [6.786, 7.278, 1.744], [5.119, 1.411, 5.904], [10.733, 0.442, 5.608], [10.507, 2.915, 4.599], [7.741, 9.224, 6.75], [8.28, 2.755, 3.447], [9.537, 7.224, 2.52], [8.3, 4.522, 5.549], [10.385, 5.381, 7.263], [1.054, 5.566, 10.443], [11.01, 0.306, 0.252], [1.39, 2.37, 5.9], [2.004, 3.023, 10.656], [3.721, 5.049, 10.596], [9.384, 9.457, 4.62], [7.575, 5.202, 0.411], [0.409, 7.515, 8.923], [10.426, 5.8, 4.604], [0.076, 1.942, 9.395], [5.73, 9.074, 0.1], [2.218, 4.504, 1.455], [9.067, 4.054, 9.53], [5.21, 10.054, 5.095], [8.282, 9.039, 0.959], [7.544, 5.209, 3.149], [10.102, 4.366, 2.434], [10.484, 1.552, 2.46], [3.12, 4.405, 5.881], [10.06, 2.443, 7.076], [0.686, 6.267, 2.501], [3.489, 10.212, 3.185], [8.007, 2.704, 0.303], [2.254, 6.238, 7.915], [3.504, 2.524, 4.161], [2.243, 9.501, 8.199], [4.898, 5.406, 8.12]], "Si": [[7.909, 1.139, 11.146], [1.904, 5.244, 2.824], [8.976, 8.61, 5.957], [7.525, 3.977, 4.203], [6.743, 8.81, 1.362], [10.381, 5.902, 2.993], [7.776, 3.975, 10.522], [9.87, 2.892, 3.138], [9.724, 8.544, 1.541], [7.575, 8.776, 8.348], [4.432, 6.679, 2.572], [10.785, 10.112, 5.202], [5.082, 10.548, 3.427], [6.83, 5.677, 1.765], [9.496, 5.592, 5.909], [10.095, 0.238, 1.581], [2.357, 3.334, 4.991], [10.972, 2.041, 5.846], [10.562, 0.549, 9.912], [2.507, 9.89, 4.504], [2.268, 4.564, 11.072], [3.1, 10.758, 8.733], [4.406, 11.188, 6.139], [5.298, 7.014, 8.162], [5.04, 2.143, 4.443], [1.825, 2.572, 9.113]]}}, "structure_relaxed_by_dft": {"cubic_cell_side_angstrom": 11.165, "positions_angstrom": {"Al": [[0.601, 5.68, 8.355], [3.975, 8.362, 10.971], [3.29, 4.85, 7.45], [5.682, 10.475, 10.164], [10.271, 3.273, 8.521], [10.643, 8.958, 8.409], [4.598, 8.122, 5.183], [0.733, 7.278, 10.727], [2.449, 7.824, 8.736], [4.74, 4.176, 9.474]], "O": [[6.17, 9.76, 2.545], [8.918, 0.842, 9.867], [10.64, 8.05, 0.342], [8.722, 7.022, 6.002], [1.457, 4.111, 3.886], [0.886, 3.864, 8.365], [5.254, 5.332, 1.97], [4.96, 7.557, 6.72], [4.374, 10.859, 7.686], [2.357, 1.01, 8.801], [10.294, 9.914, 2.202], [5.404, 0.94, 3.379], [3.163, 6.031, 3.37], [10.507, 9.061, 6.565], [0.89, 9.817, 4.283], [6.813, 7.289, 8.551], [6.002, 3.414, 4.464], [6.683, 9.916, 8.925], [3.353, 3.385, 8.513], [3.963, 7.588, 1.363], [2.879, 11.067, 5.527], [8.502, 0.406, 1.26], [5.213, 7.412, 3.776], [10.995, 10.526, 8.948], [3.889, 10.28, 10.098], [2.909, 8.453, 5.107], [6.36, 3.765, 9.751], [4.259, 7.683, 9.232], [2.261, 8.056, 10.542], [9.048, 8.514, 8.829], [6.373, 0.701, 10.864], [6.767, 7.264, 1.74], [5.093, 1.414, 5.888], [10.685, 0.434, 5.565], [10.464, 2.916, 4.589], [7.693, 9.202, 6.732], [8.252, 2.751, 3.423], [9.502, 7.216, 2.513], [8.266, 4.497, 5.55], [10.358, 5.352, 7.253], [1.045, 5.548, 10.404], [10.985, 0.293, 0.239], [1.381, 2.349, 5.884], [2.004, 3.01, 10.635], [3.714, 5.04, 10.567], [9.33, 9.426, 4.593], [7.589, 5.207, 0.413], [0.413, 7.492, 8.887], [10.388, 5.788, 4.6], [0.077, 1.953, 9.371], [5.694, 9.06, 0.112], [2.201, 4.511, 1.458], [9.066, 4.062, 9.509], [5.194, 10.023, 5.085], [8.26, 9.022, 0.932], [7.542, 5.214, 3.154], [10.085, 4.368, 2.417], [10.474, 1.56, 2.442], [3.127, 4.374, 5.862], [10.026, 2.423, 7.063], [0.694, 6.284, 2.521], [3.485, 10.183, 3.167], [8.004, 2.708, 0.317], [2.258, 6.218, 7.888], [3.479, 2.504, 4.129], [2.229, 9.461, 8.16], [4.889, 5.386, 8.106]], "Si": [[7.884, 1.143, 11.124], [1.899, 5.24, 2.834], [8.929, 8.588, 5.938], [7.499, 3.97, 4.195], [6.725, 8.793, 1.357], [10.353, 5.901, 2.99], [7.777, 3.977, 10.5], [9.845, 2.893, 3.119], [9.694, 8.527, 1.531], [7.556, 8.75, 8.334], [4.434, 6.645, 2.574], [10.742, 10.074, 5.161], [5.076, 10.524, 3.418], [6.831, 5.666, 1.764], [9.458, 5.57, 5.905], [10.077, 0.241, 1.576], [2.344, 3.315, 4.972], [10.932, 2.027, 5.825], [10.531, 0.556, 9.873], [2.497, 9.851, 4.479], [2.261, 4.553, 11.046], [3.079, 10.721, 8.707], [4.39, 11.156, 6.125], [5.291, 6.991, 8.153], [5.019, 2.142, 4.423], [1.821, 2.563, 9.087]]}}, "run_times": ["melt and quench on the learned potential PET-MAD-S 1.6 (with VASP's single points, to correct its pressure) (103 atoms): 8,175 s on 4 vCPUs (AMD EPYC).", "r²SCAN+rVV10 relaxation in VASP, 6 runs (98 to 103 atoms): 189 to 443 s each on 16 vCPUs (AMD EPYC, Intel Xeon).", "r²SCAN response to a field in VASP, 4 runs (98 to 103 atoms): 607 to 1,367 s each on 16 vCPUs (AMD EPYC, Intel Xeon).", "r²SCAN+rVV10 force constants in VASP, 4 runs (98 to 103 atoms): 367 to 532 s each on 16 vCPUs (AMD EPYC, Intel Xeon).", "r²SCAN+rVV10 elastic constants in VASP, 6 runs (98 to 103 atoms): 627 to 1,026 s each on 16 vCPUs (AMD EPYC, Intel Xeon).", "HSE06 levels in VASP, 4 runs (98 to 103 atoms): 103 to 139 s each on 16 vCPUs (AMD EPYC, Intel Xeon).", "r²SCAN optical spectrum in VASP, 4 runs (98 to 103 atoms): 355 to 432 s each on 16 vCPUs (Intel Xeon).", "melt and quench on the learned potential PET-MAD-S 1.6, 5 runs (98 to 103 atoms): 3,078 to 7,150 s each on 4 vCPUs (AMD EPYC, Intel Xeon).", "r²SCAN response to a field in VASP (again, by damped steps, as the Born charges had missed their sum rule), 3 runs (98 to 103 atoms): 985 to 2,773 s each on 16 vCPUs (AMD EPYC, Intel Xeon)."]}